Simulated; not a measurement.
{"formula": "Sr4MnTaO8", "space_group": "Cmmm", "property": "magnetic ground state among collinear orders", "method": {"name": "r²SCAN+U (U = 1.7 eV on Mn)", "program": "dft", "known_error": "On oxides and halides with a U in our tests, it told rightly whether a magnet has a net moment or is an antiferromagnet in 158 of 184, missed measured ordered moments by 0.3 μB on average, and gave an order to 10 of 11 that really have none. Its competing phases and elements may have used one too. Put on one zero, their energies agreed within 0.13 meV per atom in nine of ten, but about one magnetic run in fifty ended in another state."}, "notes": ["The moments are spins alone, and a site's is that within a sphere whose radius is about 0.4 of its atom's shortest bond.", "The values with spin–orbit coupling rest on a further run, with no atom moved and the spins started along c. All the others leave it out.", "In our tests on oxides, the gap in r²SCAN with a U missed measured ones by 0.5 eV on average, and was about as often too wide as too narrow."], "caution": "Some of these results are doubtful; see the notes after them.", "structure": {"cell": {"a": 5.663, "b": 12.419, "c": 5.65}, "sites": [["Sr", "4i", 0, 0.3537, 0], ["Sr", "4j", 0, 0.1425, 0.5], ["Mn", "2a", 0, 0, 0], ["Ta", "2c", 0.5, 0, 0.5], ["O", "4i", 0, 0.1566, 0], ["O", "4j", 0, 0.3376, 0.5], ["O", "8o", 0.2557, 0, 0.2554]], "relaxed_in": "r²SCAN+U (U = 1.7 eV on Mn)", "starting_structure": "a guess, made by putting other elements into another crystal's structure, and relaxing or resizing it with learned potentials"}, "values": {"magnetic_order": "antiferromagnetic", "kind_of_order_is_decided_in_this_method": true, "net_moment_μB_per_formula_unit": 0.0, "site_moments_μB": {"Mn": [3.37, -3.37]}, "with_spin_orbit": {"sizes_of_spin_moments_μB": {"Mn": 3.36}}, "without_it_on_the_same_k_points": {"sizes_of_spin_moments_μB": {"Mn": 3.37}}, "list_of_orders": [{"order": "the ground state's order (spins opposed in all of the Mn–Mn pairs at 5.66 Å and half at 6.82 Å)", "energy_meV_per_magnetic_atom": -4.2}, {"order": "spins opposed in none of the Mn–Mn pairs at 5.66 Å and all at 6.82 Å", "energy_meV_per_magnetic_atom": -0.2}, {"order": "parallel spins", "energy_meV_per_magnetic_atom": 0}, {"order": "spins opposed in half of the Mn–Mn pairs at 5.66 Å and all at 6.82 Å", "energy_meV_per_magnetic_atom": 1.5}]}, "ground_state": {"method": "r²SCAN+U", "program": "dft", "energy_above_hull_meV_per_atom": 0}, "notes_on_the_results": {"notes": ["By their coarse meshes of k-points, the list's energies can be several meV off.", "Spins are opposed in all of the Mn–Mn pairs at 5.66 Å and in half at 6.82 Å. The spins form alternating (111) layers, 3.8 Å apart.", "This is the lowest state found from six collinear starts. The list's distances and energies, per Mn, are from rougher runs with fewer k-points, on the structure relaxed from parallel spins. With the full k-points, and relaxed only where that promised a gain, this state lies 4.2 meV per Mn below parallel spins. Relaxing this order promised next to no gain, so its structure is the one to which the parallel start relaxed. The list leaves out further states, from +1.6 up.", "The electrons with a U may settle in several states, and this is the lowest that a search found in this cell."]}}